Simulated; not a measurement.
{"formula": "Na2GaPuBr6", "space_group": "R3", "property": "Bader charges", "method": {"name": "r²SCAN+U (U = 1 eV on Pu), with Bader's analysis of the density", "program": "our DFT code", "known_error": "In our tests on over 100 crystals, our DFT code's and VASP's mean charges of an element differed by 0.01 e in the median, and by about 0.3 e at most, in perchlorates, where our DFT code's match a calculation with all the electrons."}, "notes": ["A Bader charge is not an oxidation state: in a salt it's usually smaller, and in an alloy it also counts how the atoms share the space.", "Our own script averages the atoms' charges, and gives any maximum of the density on a bond between two like atoms of a non-metal or metalloid to those atoms.", "The values leave out spin–orbit coupling.", "The remaining notes are on the crystal's structure and ground state.", "r²SCAN+U can choose the wrong magnetic order, or give one to a crystal that really has none."], "caution": "The crystal's structure or ground state is in some doubt; see the notes after the results.", "values": {"mean_charges_e": {"Na": 0.88, "Ga": 0.7, "Pu": 1.95, "Br": -0.74}, "mean_basin_volumes_Å3": {"Na": 9.9, "Ga": 25.1, "Pu": 21.8, "Br": 42.7}}, "structure": {"cell": {"a": 7.47, "c": 20.446}, "sites": [["Na", "3a", 0, 0, 0], ["Na", "3a", 0, 0, 0.4898], ["Ga", "3a", 0, 0, 0.1943], ["Pu", "3a", 0, 0, 0.6831], ["Br", "9b", 0.0214, 0.7115, 0.5925], ["Br", "9b", 0.0181, 0.3395, 0.7558]], "relaxed_in": "r²SCAN+U (U = 1 eV on Pu)", "starting_structure": "a calculated one from the Alexandria database"}, "ground_state": {"method": "r²SCAN+U", "program": "our DFT code", "energy_above_hull_meV_per_atom": 51, "magnetic_order": "ferromagnetic", "kind_of_order_is_decided_in_this_method": false}, "notes_on_the_results": {"notes": ["The remaining notes are on the crystal's structure and ground state.", "The ground state's moments on plutonium are the spins alone, without the orbital moments that spin–orbit coupling brings. The real moments on plutonium, and their order, may be quite different, or they may vanish.", "The magnetic order is undecided, since the lowest states are too close to rank with confidence. The spins lie 7.5 Å or more apart and hardly couple, so they would be paramagnetic at all but the lowest temperatures.", "The gap depends on the order: in r²SCAN+U and on the same k-points, another state, with opposed spins and no net moment, has a gap that is 0.10 eV wider.", "An order of the f orbitals shifts atoms by up to 0.03 Å, which is averaged out in the structure that is given."]}, "run_times": {"this_property": ["Our DFT code, r²SCAN+U single point with Bader charges (10 atoms, 144 k-points, spin-polarised): 1.7 min on 16 vCPUs (Intel Xeon)."]}}